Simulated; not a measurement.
{"formula": "AlVO4", "space_group": "P2/c", "property": "refractive index and optical absorption", "method": {"name": "r²SCAN by independent particles, moved to HSE06's gap, without excitons, local fields, phonons or spin–orbit coupling", "program": "dft", "known_error": "In our tests on 54 crystals with direct gaps over 1.2 eV, it missed the refractive index measured below the gap by 3% on average, while Abbe numbers were about a quarter too high, and absorption near the edge was often only half the measured."}, "notes": ["The onsets share the error of HSE06's gap. In our tests on 25 oxides of early transition metals to which it gave 2 to 4 eV, HSE06 missed the measured gap, mostly an edge of absorption, by 0.4 eV on average, and was usually too wide.", "Coordinates of k are in the reciprocal axes of the conventional cell.", "The remaining notes are on the crystal's structure and ground state.", "The gap in r²SCAN is typically 20 to 30% too narrow, by our tests."], "caution": "The crystal's structure or ground state is in some doubt; see the notes after the results.", "structure": {"cell": {"a": 4.346, "b": 5.354, "c": 4.693, "beta": 90.03}, "sites": [["Al", "2e", 0, 0.1626, 0.25], ["V", "2f", 0.5, 0.6771, 0.25], ["O", "4g", 0.2325, 0.1203, 0.5881], ["O", "4g", 0.2721, 0.3807, 0.0736]], "relaxed_in": "r²SCAN", "starting_structure": "a guess, made by putting other elements into a known structure and scaling its cell"}, "values": {"refractive_index_at_long_wavelengths": 2.49, "electronic_permittivity": 6.21, "refractive_index_at_589_nm": 2.69, "refractive_index_at_589_nm_by_polarisation": {"along b": 2.49, "at 33° from a": 2.76, "at 33° from c": 2.81}, "birefringence_at_long_wavelengths": 0.224, "birefringence_at_589_nm": 0.325, "abbe_number": 8.5, "onset_of_direct_absorption_at_1_per_μm_eV": 2.86, "onset_above_band_gap_eV": 0.06, "onset_of_direct_absorption_at_10_per_μm_eV": 3.35, "direct_absorption_at_589_nm_per_μm": 0, "efficiency_of_an_ideal_solar_cell_0.5_μm_thick_by_direct_absorption_percent": 6.0}, "ground_state": {"method": "r²SCAN", "program": "dft", "energy_above_hull_meV_per_atom": 63, "magnetic_order": "none"}, "notes_on_the_results": {"notes": ["Every transition is moved up by 1.02 eV, which makes the least direct gap 2.86 eV, as in HSE06. The band gap in HSE06 is 2.80 eV, and without phonons nothing is absorbed between the two.", "The transition across r²SCAN's least direct gap, at the zone-boundary point k = (0, 0.5, 0), is weak: its Kane energy 2|p|²/m is 0.69 eV, as a mean over polarisations. No transition at that point up to 3.0 eV higher has a mean Kane energy of 1 eV.", "Some polarisation reaches 1 per μm at 2.86 eV, and at 3.31 eV all of them do, a spread of 0.45 eV. The first polarisation lies along c and the last along b, 90° apart.", "Up to 10 eV, the mean ε₂, smoothed by 0.1 eV, has peaks of 9.1 at 3.9 eV and 6.0 at 8.3 eV.", "Sunlight (AM1.5G) offers 3.1 mA/cm² above the band gap of 2.80 eV, of which a film 500 nm thick on a mirror, with no reflection at its front, absorbs 2.6 by direct transitions. With only the radiative loss of a perfect absorber with that gap, a film's efficiency would be 6.0%.", "The remaining notes are on the crystal's structure and ground state.", "The crystal lies 63 meV per atom above another structure of this formula, one from the Materials Project in space group P-1."]}, "run_times": {"this_property": ["HSE06 single point with band energies (12 atoms, 90 k-points, bands at 8 k-points): 14 s on 16 vCPUs (AMD EPYC).", "r²SCAN single point with independent-particle optics (12 atoms, 144 k-points, 36-point k-mesh for the optics, 79 bands, k·p interpolation between the k-points): 56 s on 4 vCPUs (AMD EPYC).", "r²SCAN single point with independent-particle optics (12 atoms, 144 k-points, 1 k-point for the optics, 27 empty bands): 14 s on 4 vCPUs (AMD EPYC).", "Together these used 8.4 vCPU-minutes."]}}